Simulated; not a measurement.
{"material": "amorphous Sb₂₄Ge₁₈S₅₈", "nominal_atomic_percent": {"Ge": 18.0, "S": 58.0, "Sb": 24.0}, "how_its_cells_were_made": "A learned potential (a NEP) cooled 6 melts of about 100 atoms (starting temperature 1200 K) at 0.7 K/ps, under 0.3 GPa, and another, PET-MAD, annealed them. VASP, in r²SCAN+rVV10 without spin, then relaxed each glass's atoms and volume at 0 K. The melts were cooled under a load, which was chosen to bring six trial glasses near their measured densities. So fast a quench leaves more disorder than a real glass has, and the composition may really crystallise or unmix.", "cell": "Number 5 of 6. One cell's values scatter about the glass's.", "atoms_in_the_cell": {"Ge": 18, "S": 58, "Sb": 24}, "structure": {"method": "A learned potential's quench, last relaxed in r²SCAN+rVV10 by our DFT code.", "cubic_cell_side_angstrom": 14.09, "positions_angstrom": {"Ge": [[4.6, 5.06, 7.0], [5.34, 5.79, 2.54], [11.62, 9.77, 13.4], [5.31, 13.0, 1.48], [6.63, 0.45, 13.01], [3.23, 9.33, 12.74], [0.54, 13.51, 6.91], [9.77, 2.19, 6.3], [12.39, 8.41, 7.43], [3.23, 4.24, 0.14], [3.01, 1.9, 7.61], [13.93, 1.86, 3.94], [5.27, 7.61, 11.47], [5.59, 2.43, 1.58], [10.14, 0.85, 4.28], [7.45, 3.73, 8.63], [1.87, 11.61, 0.16], [3.69, 12.65, 7.9]], "S": [[6.23, 0.6, 2.64], [4.53, 0.28, 6.77], [6.32, 5.7, 5.85], [6.92, 11.5, 1.35], [3.29, 10.87, 6.63], [8.1, 2.66, 10.47], [3.07, 7.31, 11.74], [0.79, 0.18, 2.68], [6.51, 2.64, 13.67], [4.62, 13.62, 13.55], [10.74, 4.08, 5.62], [13.45, 10.36, 7.63], [10.14, 8.88, 7.08], [8.51, 9.84, 3.94], [12.38, 7.48, 9.46], [11.19, 1.6, 7.91], [1.18, 5.13, 0.42], [12.25, 0.24, 4.59], [0.98, 1.52, 6.16], [8.75, 5.52, 8.43], [10.43, 10.79, 9.65], [6.25, 3.86, 3.17], [13.96, 2.24, 12.63], [5.27, 4.12, 8.95], [13.49, 8.52, 13.44], [13.23, 7.0, 5.99], [3.14, 3.66, 12.08], [6.93, 7.34, 2.63], [10.51, 1.69, 13.04], [3.73, 12.1, 2.7], [6.86, 11.11, 6.68], [3.35, 2.56, 1.56], [11.91, 10.73, 4.51], [4.78, 12.03, 9.75], [3.44, 3.53, 5.87], [11.65, 4.61, 11.02], [9.49, 5.03, 0.14], [12.02, 5.31, 2.8], [9.9, 2.19, 2.45], [1.74, 13.32, 8.81], [5.71, 7.93, 9.3], [8.15, 13.43, 9.18], [10.57, 10.26, 1.26], [6.97, 6.19, 11.88], [9.1, 13.1, 3.68], [3.06, 6.63, 7.46], [1.99, 10.94, 11.94], [8.29, 11.53, 12.34], [5.47, 9.5, 12.6], [3.73, 6.82, 3.64], [7.61, 2.38, 6.83], [12.07, 11.8, 12.7], [0.49, 4.44, 8.69], [12.83, 13.29, 9.84], [2.8, 9.52, 0.8], [0.05, 10.81, 1.99], [10.25, 8.37, 12.34], [4.87, 5.72, 0.35]], "Sb": [[7.0, 11.15, 9.06], [11.93, 2.17, 11.08], [1.53, 11.75, 5.17], [8.48, 12.99, 0.2], [1.24, 5.28, 6.47], [9.61, 11.36, 5.55], [12.02, 13.33, 7.44], [11.92, 5.08, 0.32], [0.87, 4.58, 12.11], [8.05, 7.34, 9.95], [13.93, 8.36, 1.73], [12.03, 12.04, 2.51], [10.05, 12.72, 11.11], [9.15, 7.49, 0.31], [6.46, 0.79, 10.28], [12.27, 2.19, 0.61], [6.37, 8.22, 6.38], [11.11, 8.06, 2.52], [12.2, 5.17, 8.62], [12.9, 10.83, 10.11], [9.73, 4.52, 3.41], [2.89, 14.02, 4.03], [8.95, 7.74, 5.21], [5.28, 8.83, 3.76]]}}, "density": {"method": "The volume that VASP's r²SCAN+rVV10 gave after the learned potential's quench.", "known_error": "It was about 4% under the measured density in 32 chalcogenide glasses and films.", "g_per_cm3": 3.61}, "thermal_conductivity": {"method": "Calculated by the harmonic theory of Allen and Feldman, in r²SCAN+rVV10 without spin, by our plane-wave PAW DFT code. That relaxed the cell's atoms again at its volume, to 0.003 eV/Å, and found its force constants by perturbation theory, at 300 eV and Γ. They were interpolated to 4×4×4 wavevectors, with the long-ranged forces of the Born charges. A mode's diffusivity sums its couplings to the others by the heat flux, and we gave that sum's delta function a Gaussian's standard deviation of 0.53 meV, which is four spacings of the lower half of the modes. The modes have Bose–Einstein statistics, and the structure is frozen at every temperature. Anharmonicity, the long free paths of sound waves, any electrons' heat and a film's interfaces are left out.", "known_error": "It usually reads low, and it failed its check on changes. For about 35 chalcogenide glasses and films at room temperature, it gave a median of about 0.75 of the measured value, and 0.6 to 1.15 for eight in ten. Most bulk selenides read about 0.7, as did Ge₂Sb₂Te₅, the best-measured film, while one laboratory's films and two Te-rich glasses mostly read high. It followed the changes among bulk Ge–Ga–Se glasses, but among like tellurides it did worse than assuming none. Other temperatures are unchecked, and many such glasses soften or crystallise below 600 K.", "at_300_k_w_per_m_k": 0.173, "along_x_y_and_z_at_300_k_w_per_m_k": [0.172, 0.167, 0.179], "by_temperature_w_per_m_k": {"100 K": 0.142, "150 K": 0.157, "200 K": 0.166, "250 K": 0.17, "300 K": 0.173, "400 K": 0.176, "500 K": 0.177, "600 K": 0.178}}, "dielectric_response": {"method": "Perturbation theory in r²SCAN+rVV10 by our DFT code, on one shifted k-point, with the ions' part from the harmonic modes at Γ. One soft mode can dominate that part in a cell.", "known_error": "These weren't checked against measurements, and defect levels in a quenched cell's gap can inflate them. In 99 chalcogenide cells the electronic constant was a median 6% above that of a method in VASP, and the static one 9%.", "electronic_dielectric_constant": 6.74, "static_dielectric_constant": 15.6, "mean_born_charges_e": {"Ge": 2.5, "S": -1.78, "Sb": 2.43}}, "run_times": ["r²SCAN+rVV10 relaxation, perturbation theory with a field and Allen–Feldman sums in our DFT code (100 atoms): 580 s on 16 vCPUs (AMD EPYC)."]}